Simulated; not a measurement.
{"formula": "ZnCr2O4", "space_group": "Fd-3m", "property": "relaxed structure and ground state", "method": {"name": "LDA", "program": "dft", "in_general": "The crystal is relaxed with density functional theory in a plane-wave PAW code, using LDA, the local density approximation, with spin. DFT starts from a learned potential's guess (PET-MAD or PET-OMat) where that lies near the starting structure, and from the starting structure too where the guess goes far. A few collinear magnetic orders are tried wherever a moment survives, and the relaxation keeps the starting symmetry unless such an order lowers it. All this is at 0 K, for perfectly ordered crystals, without zero-point energy, spin–orbit coupling, a Hubbard U or long-range dispersion forces.", "caveats": ["Its PAW files were made for PBE, and in tests two programs' LDA formation energies typically differed by 0.01 eV per atom, and by 0.02 in oxides."]}, "values": {"volume_Å3_per_atom": 9.71, "density_g_per_cm3": 5.7, "formation_energy_eV_per_atom": -2.072, "band_gap_eV": 1.27, "least_direct_gap_eV": 1.33, "magnetic_order": "antiferromagnetic", "net_spin_moment_μB_per_formula_unit": 0.0, "largest_atomic_spin_moment_μB": 2.2}, "structure": {"origin_choice": 2, "cell": {"a": 8.163}, "sites": [["Zn", "8a", 0.125, 0.125, 0.125], ["Cr", "16d", 0.5, 0.5, 0.5], ["O", "32e", 0.2608, 0.2608, 0.2608]], "relaxed_in": "LDA", "starting_structure": "a measured one from the Crystallography Open Database", "before_relaxation": {"space_group": "Fd-3m", "origin_choice": 2, "cell": {"a": 8.329}, "sites": [["Zn", "8a", 0.125, 0.125, 0.125], ["Cr", "16d", 0.5, 0.5, 0.5], ["O", "32e", 0.2666, 0.2666, 0.2666]]}}, "measured": ["Measured at 298 K: a = 8.329 Å (Levy, American Mineralogist, 2005; COD 9003703). The relaxed volume is 5.9% smaller. In the measured cell, the relaxed fractional coordinates put every atom within 0.09 Å of its measured place."], "notes_on_the_results": {"notes": ["Relaxed ZnCr₂O₄: space group Fd-3m, 14 atoms in the primitive cell, 9.71 Å³ per atom, 5.70 g/cm³", "Neighbours: Zn has 4 O at 1.92 Å [ZnO₄ tetrahedron]. Cr has 6 O at 1.96 Å [CrO₆ octahedron, angles 85 to 95°]. O has 1 Zn at 1.92 Å and 3 Cr at 1.96 Å. The shortest Cr–Cr distance is 2.89 Å, Zn–Cr 3.38 Å and Zn–Zn 3.53 Å.", "Formation energy: −2.072 eV per atom, from hcp Zn (space group P6_3/mmc), bcc Cr (space group Im-3m) and O₂ molecules.", "Magnetism: antiferromagnetic, with no net moment. Spins are opposed in 2/3 of the Cr–Cr pairs at 2.89 Å. The spins form (210) layers 0.9 Å apart, two up and two down. The moments within atomic spheres, whose radii are about 0.4 of each atom's shortest bond and so grow with it, are Cr ±2.20 μB.", "This is the lowest state found from six collinear starts. On the structure relaxed from parallel spins, rougher runs with fewer k-points give the states these energies in meV per Cr, by the share of Cr–Cr pairs that are opposed: this order (2/3 at 2.90 Å and 1/3 at 5.03 Å), −100; 2/3 at 2.90 Å and 2/3 at 5.03 Å, −92; half at 2.90 Å and half at 5.03 Å, −71; 1/3 at 2.90 Å and 2/3 at 5.03 Å, −55; parallel, 0. With each relaxed and with the full k-points, this state lies 118 meV per Cr below parallel spins. The list leaves out the state without moments, which lies at +800.", "This order strains the crystal by up to 0.6% and shifts atoms by up to 0.03 Å, which is averaged out in the structure above.", "Band gap (LDA): 1.27 eV, indirect. The least direct gap is 1.33 eV. That is in the zone of the magnetic cell, which is twice as large as the crystal's primitive cell and folds its bands."]}, "run_times": {"this_calculation": ["LDA single point, 14 runs: from 3 s (14 atoms, 5×5×5 k-mesh, spin-polarised, light settings) to 2.1 min (28 atoms, 150 k-points, spin-polarised) on 4 vCPUs (Intel Xeon), summing to 6.0 min.", "LDA relaxation (14 atoms, 5×5×5 k-mesh, spin-polarised, 5 steps): 44 s on 4 vCPUs (Intel Xeon).", "LDA relaxation, 3 runs (28 atoms, spin-polarised): from 63 s (64 k-points, 6 steps) to 3.1 min (150 k-points, 9 steps) on 16 vCPUs (Intel Xeon), summing to 5.9 min.", "LDA single point with band energies, 3 runs (28 atoms, 150 k-points, spin-polarised): from 49 s (bands at 35 k-points) to 74 s (bands at 12 k-points) on 16 vCPUs (Intel Xeon), summing to 3.2 min.", "Together these used 2.9 vCPU-hours."]}}